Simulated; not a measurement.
{"material": "amorphous In₁₈Ag₁₄Te₆₈", "nominal_atomic_percent": {"Ag": 14.0, "In": 18.0, "Te": 68.0}, "how_its_cells_were_made": "The learned potential PET-MAD-S 1.6 cooled 6 melts of about 100 atoms (starting temperature 1000 K) at 7.6 to 8.2 K/ps, under 1 GPa and with its pressure corrected to DFT's, to 45% of their starting temperature, and then to 300 K in a few ps. VASP, in r²SCAN+rVV10 without spin, then relaxed each glass's atoms and volume at 0 K. The melts were cooled under a load, which was chosen to bring six trial glasses near their measured densities. So fast a quench leaves more disorder than a real glass has, and the composition may really crystallise or unmix.", "cell": "Number 6 of 6. One cell's values scatter about the glass's.", "atoms_in_the_cell": {"Ag": 14, "In": 18, "Te": 68}, "structure": {"method": "A learned potential's quench, last relaxed in r²SCAN+rVV10 by our DFT code.", "cubic_cell_side_angstrom": 14.789, "positions_angstrom": {"Ag": [[4.09, 12.09, 5.69], [13.28, 5.83, 8.01], [3.58, 3.87, 13.57], [12.57, 3.79, 5.86], [4.37, 4.83, 10.83], [12.2, 0.59, 3.01], [12.75, 6.66, 1.51], [9.57, 13.98, 3.2], [5.62, 5.23, 4.81], [8.85, 14.13, 10.63], [4.19, 14.58, 1.21], [3.97, 7.66, 4.23], [10.44, 5.77, 12.43], [7.58, 1.89, 14.57]], "In": [[5.95, 1.74, 4.87], [7.64, 3.44, 9.74], [1.07, 8.89, 2.24], [12.12, 2.62, 0.19], [2.04, 4.75, 6.41], [14.62, 7.8, 11.52], [5.17, 10.18, 9.69], [9.59, 10.53, 1.11], [12.19, 10.91, 10.51], [13.04, 12.29, 4.39], [2.83, 0.95, 5.94], [8.71, 4.22, 2.21], [0.16, 1.34, 12.07], [5.02, 7.56, 14.09], [9.11, 8.17, 7.07], [9.68, 12.05, 7.47], [6.28, 12.04, 13.18], [4.85, 0.44, 11.68]], "Te": [[13.28, 8.57, 9.22], [14.27, 11.96, 12.07], [0.02, 3.55, 14.38], [2.84, 2.37, 11.31], [5.31, 4.04, 8.21], [8.27, 11.43, 3.45], [0.12, 1.15, 4.05], [6.28, 12.93, 10.41], [11.93, 2.74, 9.55], [13.6, 1.3, 6.59], [8.51, 9.94, 9.26], [6.05, 10.6, 6.83], [10.01, 9.52, 11.65], [4.47, 14.3, 3.95], [0.71, 9.35, 6.76], [12.45, 11.07, 1.84], [9.56, 12.07, 13.43], [3.38, 7.26, 6.95], [13.22, 8.78, 3.26], [9.86, 6.08, 3.98], [13.21, 5.44, 12.34], [5.6, 7.29, 8.66], [6.04, 5.07, 1.91], [14.43, 4.21, 10.08], [6.29, 5.26, 12.85], [8.2, 5.99, 10.86], [5.52, 8.56, 1.96], [14.55, 4.81, 2.52], [12.43, 14.53, 0.37], [7.48, 7.27, 4.95], [9.71, 3.95, 6.24], [5.29, 1.24, 7.64], [14.7, 14.08, 10.03], [7.22, 13.1, 6.68], [14.12, 9.49, 13.7], [0.89, 13.2, 3.81], [13.43, 11.17, 6.91], [14.4, 5.91, 5.34], [11.17, 13.32, 9.42], [6.67, 12.87, 1.14], [5.14, 2.66, 0.78], [1.18, 2.47, 7.87], [8.67, 7.94, 0.68], [2.59, 13.27, 9.65], [2.45, 10.4, 10.39], [10.25, 10.24, 5.33], [9.1, 14.38, 0.46], [11.98, 1.37, 12.01], [8.54, 1.9, 3.9], [2.26, 10.17, 4.51], [11.21, 7.76, 14.32], [7.47, 1.5, 11.81], [1.91, 10.31, 14.79], [11.91, 3.43, 2.99], [1.85, 13.19, 6.87], [2.28, 6.34, 2.23], [6.24, 9.37, 12.37], [4.3, 11.06, 1.74], [11.29, 14.26, 5.38], [9.3, 1.76, 8.21], [3.65, 13.5, 13.53], [1.57, 1.51, 1.07], [9.63, 3.81, 14.39], [3.55, 3.41, 4.38], [0.4, 14.24, 14.4], [2.45, 6.45, 13.87], [10.48, 5.95, 8.18], [2.51, 7.18, 10.96]]}}, "density": {"method": "The volume that VASP's r²SCAN+rVV10 gave after the learned potential's quench.", "known_error": "It was about 4% under the measured density in 32 chalcogenide glasses and films.", "g_per_cm3": 6.29}, "thermal_conductivity": {"method": "Calculated by the harmonic theory of Allen and Feldman, in r²SCAN+rVV10 without spin, by our plane-wave PAW DFT code. That relaxed the cell's atoms again at its volume, to 0.003 eV/Å, and found its force constants by perturbation theory, at 420 eV and Γ. They were interpolated to 4×4×4 wavevectors. The long-ranged forces of the Born charges are left out in this cell, where the filled and empty levels at that k-point, which may be a defect's, lie within 0.5 eV, and the levels there are smeared by 0.05 eV. A mode's diffusivity sums its couplings to the others by the heat flux, and we gave that sum's delta function a Gaussian's standard deviation of 0.28 meV, which is four spacings of the lower half of the modes. The modes have Bose–Einstein statistics, and the structure is frozen at every temperature. Anharmonicity, the long free paths of sound waves, any electrons' heat and a film's interfaces are left out.", "known_error": "It usually reads low, and it failed its check on changes. For about 35 chalcogenide glasses and films at room temperature, it gave a median of about 0.75 of the measured value, and 0.6 to 1.15 for eight in ten. Most bulk selenides read about 0.7, as did Ge₂Sb₂Te₅, the best-measured film, while one laboratory's films and two Te-rich glasses mostly read high. It followed the changes among bulk Ge–Ga–Se glasses, but among like tellurides it did worse than assuming none. Other temperatures are unchecked, and many such glasses soften or crystallise below 600 K.", "at_300_k_w_per_m_k": 0.158, "along_x_y_and_z_at_300_k_w_per_m_k": [0.168, 0.147, 0.159], "by_temperature_w_per_m_k": {"100 K": 0.148, "150 K": 0.154, "200 K": 0.156, "250 K": 0.157, "300 K": 0.158, "400 K": 0.158, "500 K": 0.159, "600 K": 0.159}}, "run_times": ["r²SCAN+rVV10 relaxation, perturbation theory and Allen–Feldman sums in our DFT code (100 atoms): 4,648 s on 16 vCPUs (AMD EPYC)."]}